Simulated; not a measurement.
{"material": "amorphous SiO₂/largely crystalline HfO₂ with an oxide layer of 50% La and 50% Y", "family": "dipole layers between amorphous silica and largely crystalline hafnia", "design": {"dopant": "Y", "codopant": "La", "share": 50}, "added_cations_1e14_per_cm2": {"La": 3.63, "Y": 3.63}, "method": "Learned potentials made this structure. NEP89 quenched the two films, and PET-MAD relaxed them, and then, with every mass set to 25 u, melted the middle of the stack at 5000 K, held it at 3200 K for 4.5 ps, cooled it to 1400 K in 9 ps and then to 100 K, and relaxed it. r²SCAN at 500 eV (PAW, Γ point, dipole correction) then relaxed it for up to 12 steps, towards 0.12 eV/Å. Atoms tagged 0 stayed where the potentials put them, and those tagged 2 moved as one body. The undoped stacks' and crystalline oxides' values were calculated beforehand in the DFT code, with the same PAW files. A threshold shift is the vacuum step of a blank, which is the same stack with a layer of HfO₂, less this stack's.", "check_against_measurements": "This method missed its check: for six elements, differences between mean shifts were 0.32 V off, where 0.25 was allowed and predicting no change gives 0.44. That supports a large change's direction, and not its size. The other quantities are unchecked. Measured with Y alone, in other stacks: −0.14 V for 0.1 nm of its oxide, and −0.22 V for 0.7 nm (Zheng et al., IEEE Transactions on Electron Devices, 2022).", "limits": "There is no silicon channel, gate metal or fixed charge, and the layer was put at the interface by hand. The potentials have no explicit long-range electrostatics. PET-MAD's energies favour large dipoles more than r²SCAN's do, so it probably exaggerates differences between layers. The slab's free faces can set its gap. The melt's height is fixed by an assumed volume for each oxide, which the added thickness mostly repeats.", "note": "This is one small glass. Its step scatters from glass to glass by 0.6 to 1.2 V, depending on the layer, so only the mean of many is a prediction. A state's shares are as the DFT code divides it among the atoms, and another division would give other shares.", "zero_of_the_shifts": "The blank only adds HfO₂ to HfO₂, which should shift nothing, yet its vacuum step lies 0.26 ± 0.05 V from that of the stack with no layer, for an unknown cause. So the zero of these shifts is unsure by about that much, and those from the blank were mostly more negative than the measured ones.", "threshold_shift_of_all_cells_V": {"mean": -0.47, "standard_error": 0.073, "cells": 127, "mean_from_the_stack_with_no_layer": -0.209}, "r2SCAN": {"vacuum_step_hafnia_less_silica_eV": -1.024, "slab_gap_eV": 4.107, "highest_filled_state_shares": {"O": 0.96, "Si": 0.03, "Hf": 0.0, "Y": 0.01, "La": 0.01}, "lowest_empty_state_shares": {"O": 0.4, "Si": 0.01, "Hf": 0.58, "Y": 0.0, "La": 0.01}, "threshold_shift_V": -0.547, "largest_force_left_eV_per_angstrom": 0.106, "dopants": {"La": {"effective_coordination_number": 4.96, "oxygen_bond_angstrom": 2.397, "share_of_its_oxygens_on_Si": 0.5, "share_of_its_oxygens_on_Hf": 0.78}, "Y": {"effective_coordination_number": 4.37, "oxygen_bond_angstrom": 2.208, "share_of_its_oxygens_on_Si": 0.67, "share_of_its_oxygens_on_Hf": 0.44}}, "Si_O_Si_bridges": 37, "oxygens_on_one_Si": 21, "O_O_bonds": 0}, "structure_from_the_learned_potentials": {"cell_angstrom": [10.5, 10.5, 29.0], "elements": "O Si Si O O Si Si O O Si O O O O O O Si Si O O O O O Si O O O O O Si O O Si Si Si O O O O O Si O Si O O Si O Si O O O O O O Si Si Si O Si O Si O O O O O Si Si Si O O O O O O O Hf O O Hf Hf O Hf O Hf O O Hf O O O Hf O O Hf O Hf O O Hf O O O O Hf O O O Hf Hf O O O Hf O Hf O Hf O O O Hf O Hf O Hf O O O Hf O O Hf O O Hf O Hf O O O Hf O O O O Y O La La O O O Y Y O La O Y O La O O O", "tags": "01110110100100100000110011110000010110001101001101000110001101001101100012212112121121211212222111121122221221122221211121122112121112212211212211111111111111111111", "positions_angstrom": [[3.617, 1.126, 7.153], [1.414, 1.23, 10.522], [6.025, 1.05, 16.152], [8.199, 1.324, 10.164], [2.63, 7.328, 5.326], [4.644, 8.0, 13.465], [7.129, 2.293, 11.061], [6.095, 4.151, 5.563], [6.231, 7.849, 13.08], [1.507, 3.139, 5.949], [9.418, 0.23, 5.78], [2.364, 8.234, 9.904], [2.141, 4.634, 5.71], [0.182, 6.115, 5.772], [3.994, 6.539, 13.095], [10.441, 2.784, 5.617], [6.279, 2.517, 5.754], [1.749, 6.162, 6.102], [7.219, 9.412, 6.632], [8.988, 1.961, 7.703], [9.475, 6.578, 19.931], [1.356, 2.301, 11.691], [2.459, 2.173, 5.052], [8.832, 9.543, 6.733], [5.727, 5.304, 17.49], [4.066, 9.292, 12.688], [8.715, 6.187, 10.734], [2.896, 0.584, 14.899], [9.32, 8.074, 6.336], [2.61, 7.685, 8.422], [4.846, 8.746, 6.093], [6.202, 2.205, 7.352], [6.778, 5.261, 6.554], [0.071, 7.255, 13.44], [9.443, 6.507, 6.708], [0.202, 1.244, 9.489], [7.642, 3.618, 11.845], [1.699, 2.822, 7.544], [9.465, 6.393, 8.34], [7.808, 2.2, 5.302], [1.177, 8.642, 10.947], [5.848, 6.376, 10.654], [3.26, 8.761, 5.87], [10.36, 8.141, 10.153], [5.09, 1.649, 5.037], [9.194, 1.832, 6.078], [6.054, 2.833, 9.917], [3.075, 1.544, 16.164], [9.324, 9.931, 8.231], [0.748, 5.602, 10.279], [3.969, 6.852, 8.735], [2.619, 8.9, 7.347], [6.53, 4.688, 8.053], [1.44, 10.232, 11.19], [3.788, 5.174, 13.973], [3.077, 2.262, 8.18], [6.088, 8.315, 6.999], [6.265, 6.781, 6.509], [10.001, 6.538, 9.874], [2.784, 1.556, 9.628], [3.602, 1.123, 5.522], [6.338, 1.263, 12.05], [8.343, 5.433, 6.209], [1.749, 6.509, 7.71], [7.347, 1.985, 16.278], [1.188, 7.902, 12.395], [5.746, 3.326, 8.43], [9.227, 0.952, 8.95], [5.344, 7.123, 9.432], [5.972, 8.356, 8.632], [3.092, 10.142, 5.019], [4.138, 3.494, 8.28], [3.428, 8.109, 18.078], [0.296, 7.912, 21.957], [0.344, 9.663, 23.912], [0.451, 7.872, 14.931], [1.71, 9.661, 22.437], [5.125, 4.706, 14.838], [4.248, 5.807, 19.973], [6.959, 2.654, 22.456], [7.777, 7.901, 19.855], [5.548, 0.909, 21.967], [2.273, 0.796, 19.41], [9.252, 2.666, 20.599], [9.551, 4.405, 23.548], [9.26, 10.093, 15.917], [8.403, 9.659, 23.977], [9.41, 4.489, 19.909], [0.525, 4.378, 18.804], [8.07, 4.404, 22.169], [8.052, 8.01, 17.947], [6.959, 6.155, 22.455], [3.146, 9.659, 23.972], [8.405, 6.158, 23.977], [1.71, 2.66, 22.434], [4.689, 2.095, 16.156], [3.945, 7.775, 19.93], [3.226, 4.066, 12.954], [0.491, 8.186, 17.701], [6.962, 9.656, 22.451], [9.492, 5.908, 16.394], [8.036, 1.007, 18.645], [5.589, 2.654, 23.928], [5.544, 4.404, 21.969], [1.709, 6.161, 22.437], [2.825, 7.911, 22.153], [7.881, 4.276, 18.624], [8.074, 7.906, 22.164], [9.549, 7.907, 23.547], [5.895, 4.527, 19.517], [2.782, 5.426, 15.254], [5.545, 7.9, 21.969], [8.404, 2.654, 23.981], [9.551, 0.908, 23.546], [5.59, 6.153, 23.928], [0.468, 7.913, 19.679], [0.294, 4.41, 21.956], [5.982, 0.776, 19.528], [6.356, 2.633, 20.22], [5.757, 8.053, 19.271], [0.346, 2.66, 23.913], [2.534, 4.558, 19.53], [0.172, 0.919, 18.654], [4.292, 4.408, 23.55], [5.589, 9.657, 23.918], [4.063, 4.383, 16.686], [1.782, 9.492, 20.273], [2.828, 0.909, 22.151], [4.125, 0.171, 19.712], [4.292, 7.907, 23.55], [1.828, 6.436, 20.294], [5.806, 0.137, 17.486], [9.364, 7.944, 16.402], [2.824, 4.413, 22.153], [0.345, 6.158, 23.914], [9.236, 1.23, 17.042], [0.298, 0.914, 21.955], [4.294, 0.907, 23.548], [6.998, 6.051, 20.399], [2.072, 2.614, 20.267], [8.076, 0.907, 22.161], [9.312, 0.764, 20.157], [3.147, 2.66, 23.964], [3.147, 6.162, 23.969], [9.064, 7.764, 13.094], [6.024, 0.186, 14.788], [1.284, 4.442, 11.973], [9.795, 3.017, 16.375], [4.255, 0.974, 12.92], [5.784, 8.057, 16.971], [0.188, 5.631, 13.451], [9.478, 9.202, 20.094], [7.565, 7.914, 15.448], [7.642, 9.287, 13.859], [7.383, 5.858, 12.14], [4.331, 8.18, 15.082], [7.753, 4.42, 16.349], [4.187, 3.54, 18.678], [0.822, 4.668, 16.475], [7.089, 9.858, 20.405], [2.303, 8.839, 16.122], [2.648, 0.611, 17.425], [2.401, 2.993, 16.276], [2.608, 5.331, 17.697]]}, "structure_after_r2SCAN": {"cell_angstrom": [10.5, 10.5, 29.0], "elements": "O Si Si O O Si Si O O Si O O O O O O Si Si O O O O O Si O O O O O Si O O Si Si Si O O O O O Si O Si O O Si O Si O O O O O O Si Si Si O Si O Si O O O O O Si Si Si O O O O O O O Hf O O Hf Hf O Hf O Hf O O Hf O O O Hf O O Hf O Hf O O Hf O O O O Hf O O O Hf Hf O O O Hf O Hf O Hf O O O Hf O Hf O Hf O O O Hf O O Hf O O Hf O Hf O O O Hf O O O O Y O La La O O O Y Y O La O Y O La O O O", "tags": "01110110100100100000110011110000010110001101001101000110001101001101100012212112121121211212222111121122221221122221211121122112121112212211212211111111111111111111", "positions_angstrom": [[3.617, 1.126, 7.153], [1.398, 1.204, 10.501], [6.114, 0.871, 15.943], [8.227, 1.314, 10.147], [2.63, 7.328, 5.326], [4.725, 7.804, 13.271], [7.123, 2.23, 11.037], [6.095, 4.151, 5.563], [6.33, 7.716, 12.948], [1.507, 3.139, 5.949], [9.418, 0.23, 5.78], [2.364, 8.274, 9.876], [2.141, 4.634, 5.71], [0.182, 6.115, 5.772], [4.177, 6.3, 12.861], [10.441, 2.784, 5.617], [6.279, 2.517, 5.754], [1.749, 6.162, 6.102], [7.219, 9.412, 6.632], [8.988, 1.961, 7.703], [9.584, 6.462, 19.741], [1.296, 2.292, 11.645], [2.459, 2.173, 5.052], [8.832, 9.543, 6.733], [5.825, 5.186, 17.265], [4.133, 9.053, 12.442], [8.836, 5.978, 10.742], [2.917, 0.446, 14.695], [9.32, 8.074, 6.336], [2.61, 7.685, 8.422], [4.846, 8.746, 6.093], [6.202, 2.205, 7.352], [6.778, 5.261, 6.554], [0.219, 7.066, 13.36], [9.443, 6.507, 6.708], [0.23, 1.2, 9.429], [7.602, 3.519, 11.875], [1.699, 2.822, 7.544], [9.465, 6.393, 8.34], [7.808, 2.2, 5.302], [1.186, 8.613, 10.935], [5.94, 6.288, 10.547], [3.26, 8.761, 5.87], [10.348, 8.092, 10.187], [5.09, 1.649, 5.037], [9.194, 1.832, 6.078], [6.065, 2.808, 9.9], [3.162, 1.385, 15.968], [9.324, 9.931, 8.231], [0.877, 5.617, 10.194], [3.969, 6.852, 8.735], [2.619, 8.9, 7.347], [6.53, 4.688, 8.053], [1.414, 10.214, 11.195], [4.063, 4.903, 13.715], [3.077, 2.262, 8.18], [6.088, 8.315, 6.999], [6.265, 6.781, 6.509], [10.053, 6.474, 9.863], [2.786, 1.547, 9.629], [3.602, 1.123, 5.522], [6.339, 1.136, 11.944], [8.343, 5.433, 6.209], [1.749, 6.509, 7.71], [7.438, 1.808, 16.005], [1.283, 7.834, 12.35], [5.746, 3.326, 8.43], [9.235, 0.943, 8.935], [5.359, 7.103, 9.413], [5.972, 8.356, 8.632], [3.092, 10.142, 5.019], [4.138, 3.494, 8.28], [3.51, 7.99, 17.901], [0.419, 7.81, 21.738], [0.467, 9.562, 23.693], [0.61, 7.651, 14.847], [1.833, 9.56, 22.218], [5.399, 4.53, 14.62], [4.351, 5.681, 19.736], [7.082, 2.553, 22.236], [7.869, 7.795, 19.65], [5.671, 0.808, 21.748], [2.387, 0.688, 19.202], [9.39, 2.567, 20.388], [9.674, 4.304, 23.328], [9.324, 9.914, 15.664], [8.526, 9.558, 23.758], [9.528, 4.376, 19.66], [0.632, 4.284, 18.539], [8.193, 4.303, 21.95], [8.158, 7.871, 17.755], [7.082, 6.054, 22.236], [3.269, 9.558, 23.752], [8.528, 6.057, 23.758], [1.833, 2.559, 22.215], [4.779, 1.91, 15.906], [4.043, 7.654, 19.734], [3.56, 3.782, 12.674], [0.552, 8.08, 17.516], [7.085, 9.555, 22.232], [9.572, 5.737, 16.15], [8.146, 0.918, 18.411], [5.712, 2.553, 23.709], [5.666, 4.303, 21.75], [1.832, 6.06, 22.218], [2.948, 7.81, 21.934], [7.985, 4.165, 18.403], [8.196, 7.805, 21.945], [9.672, 7.806, 23.328], [6.013, 4.427, 19.284], [2.984, 5.089, 14.938], [5.668, 7.799, 21.749], [8.527, 2.553, 23.762], [9.674, 0.807, 23.327], [5.713, 6.052, 23.709], [0.561, 7.806, 19.487], [0.416, 4.309, 21.737], [6.088, 0.683, 19.332], [6.475, 2.538, 20.012], [5.853, 7.935, 19.071], [0.469, 2.559, 23.694], [2.635, 4.457, 19.256], [0.278, 0.781, 18.399], [4.415, 4.307, 23.33], [5.711, 9.556, 23.699], [4.195, 4.212, 16.456], [1.899, 9.387, 20.063], [2.95, 0.808, 21.932], [4.233, 0.077, 19.505], [4.415, 7.806, 23.33], [1.95, 6.332, 20.069], [5.911, 0.012, 17.308], [9.448, 7.761, 16.218], [2.946, 4.312, 21.934], [0.468, 6.057, 23.695], [9.327, 1.077, 16.784], [0.421, 0.813, 21.736], [4.416, 0.806, 23.329], [7.104, 5.939, 20.183], [2.189, 2.517, 20.039], [8.199, 0.806, 21.942], [9.43, 0.67, 19.906], [3.27, 2.559, 23.745], [3.27, 6.06, 23.75], [9.188, 7.518, 13.076], [6.098, -0.084, 14.647], [1.57, 4.406, 11.815], [9.89, 2.86, 16.138], [4.25, 0.775, 12.696], [5.872, 7.941, 16.771], [0.465, 5.46, 13.352], [9.577, 9.103, 19.898], [7.633, 7.718, 15.285], [7.765, 9.136, 13.736], [7.415, 5.735, 12.103], [4.357, 7.961, 14.871], [7.824, 4.27, 16.089], [4.302, 3.406, 18.439], [0.932, 4.51, 16.173], [7.186, 9.76, 20.187], [2.384, 8.715, 15.976], [2.787, 0.442, 17.234], [2.484, 2.817, 16.138], [2.731, 5.202, 17.407]]}, "run_times": ["melt and quench of 2 cells with the learned potential PET-MAD, 64 runs (164 atoms): 2,555 to 6,030 s each on 4 vCPUs (AMD EPYC, Intel Xeon).", "r²SCAN relaxation, 128 runs (164 atoms): 91 to 1,056 s each on 16 vCPUs (AMD EPYC, Intel Xeon).", "HSE06 single point, 4 runs (164 atoms): 394 to 1,043 s each on 16 vCPUs (AMD EPYC, Intel Xeon)."]}